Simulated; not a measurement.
{"subject": "A step of wet etching: the Si–N bond of Si(NH₂)(OH)₂–N(SiH₃)₂, attacked in water by F⁻ with NH₄⁺, with 3 further water molecules", "context": "The cluster is a free molecule that stands for one site of silicon nitride, with no lattice to hold it. The etchant is met in ammonium fluoride. Clusters and etchants are crossed systematically, so this needn't be a workable etch, and one step's rate isn't a film's etch rate.", "cluster_smiles": "N[Si:1](O)(O)[N:2]([SiH3])[SiH3]", "etchant_smiles": "[F-:3].[NH4+]", "numbered_atoms": "1 is the centre, 2 leaves it, and 3 or an atom like it attacks. Protons on N, O, S and halogens are free to move, so the names are of the starting forms.", "total_charge": 0, "method": {"search": "A learned potential (OrbMol-v2), with a correction for the solvent that we fitted to DFT, searched at random for the complexes, intermediates and saddles, with protons passing directly or by way of the other molecules. It kept only paths on which the named etchant breaks the named bond, though a water may bind the centre too, and which leave the cluster's other bonds whole. So an attack by another of the molecules, on another bond or on a capping group may be faster. Most of that search ran on a quicker network that we taught to copy the potential, which then refined the lowest. All structures are closed shells, so no path by way of radicals, or of the solid's own electrons and holes, was searched.", "structures_and_vibrations": "B3LYP-D4 in PySCF, in a C-PCM continuum of water with SMD's radii (but at least 2 Å for metals), then converged the lowest candidates, followed each saddle downhill to both its ends by relaxations in short steps, and gave the vibrations, by differences of its forces. Its basis is def2-SVP on H to F, and def2-TZVP on heavier atoms without the main groups' f functions, with diffuse functions on N, chalcogens and halogens. Every structure, vibration and energy here is from DFT or beyond. ", "energies": "Final energies are single points by PySCF, in the def2-TZVPD basis with density fitting, in SMD's continuum of water at 25 °C, with SMD18's radii for Br and I and at least 2 Å for each metal. Elements past Kr have def2's scalar-relativistic core potentials, and there is no other relativity, no spin–orbit coupling and no counterpoise correction. The second continuum is C-PCM, with 1.2 times the van der Waals radii (1.32 Å for H, and at least 2.4 Å for metals) and no surface tensions. The values in a vacuum are on the same structures. There most ions with two or more negative charges don't bind their last electrons, which only the basis holds in. CCSD(T) is a composite estimate of its basis limit in a vacuum, with ωB97M-V's solvation energy added: Hartree–Fock in quadruple zeta, MP2's correlation extrapolated from triple and quadruple zeta (both by PySCF), and Psi4's DLPNO-CCSD(T) less its local MP2 in triple zeta, with its normal cut-offs, but for a tight one on pairs and looser ones on triples. The bases are jun-cc-pV(n+d)Z for H, B to F and Al to Cl, cc-pwCVnZ for the d block, and aug-cc-pwCVnZ less its highest diffuse shell for the heavier p block, with core potentials from Cu on. The d block's outer cores and the heavier p block's d shells are correlated, and other cores are frozen. On 14 small reactions of ours, the local approximation was 0.014 eV (0.6% of their mean size) from canonical CCSD(T) on average, and at most 0.04 eV (3%), and bound every complex a little too weakly.", "charges_and_bond_orders": "Charges, Wiberg's bond orders (both in intrinsic atomic orbitals) and frontier levels are ωB97M-V's in SMD. Atoms are numbered by their lines in that point's own structure, and angles are in degrees.", "free_energies": "A free energy adds to each method's energy the zero-point and thermal terms of a rigid rotor and harmonic oscillator, with Grimme's free-rotor entropy for soft modes, at 1 mol/L. Each state is the lowest arrangement that was found for it, with no symmetry number or entropy of conformers, so values are for one bond. Changes of conformer and of hydrogen bonds, the moves of protons away from an intermediate's centre or within the reactants' and products' complexes, and a metal's uptake of water are all taken to be fast.", "barriers_and_rates": "The barrier is the largest rise in free energy along the path, from the separate reactants, their complex, or any intermediate that is reached before that rise's top. B3LYP-D4, with estimated thermal terms, judges which minima off the path are so reached. But where such a minimum seemed deep enough to raise the barrier, and its way in lay within about 30 kJ/mol of that top, ωB97M-V at 25 °C settles it for all methods. Every method's barrier is along the path that is lowest by ωB97M-V, which needn't be its own lowest. Rates are Eyring's, with no tunnelling or recrossing. The continuum is that of pure water at 25 °C at every temperature, which is a rough stand-in for a hot or concentrated bath, and its own entropy is counted in the energy. Bringing molecules together costs a gas's entropy here, so a barrier from the separate reactants probably grows too fast with temperature, by roughly 15 kJ/mol in 100 K, and these rates give no reliable activation energy."}, "known_errors": "These calculations missed their check against measurements, in every method. On 31 measured rates of molecules in water, ωB97M-V's barriers are 13 kJ/mol (17%) off on average, which is over a hundredfold in rate. It orders 49 of 53 clearly different pairs of molecules' rates rightly, but its differences are about as far off as the measured ones are large. Against 19 etch rates of Si, Ge and their compounds, each taken as one site's barrier, it's 27 kJ/mol (30%) off, and orders only 16 of 21 clear pairs rightly, so it doesn't predict selectivities. Its 22 activation energies are 30 kJ/mol (51%) too low on average. No molecule tested an oxidation, fluoride's attack on Si, or any bond of Si or Ge but Si–O, and nothing tested HfO₂, ZrO₂, a low-k film or any III–V compound but AlN. For Si–N bonds, ωB97M-V's barriers are 38 kJ/mol (40%) too low on average against six etch rates of silicon nitride, and they wrongly make it faster than silica in dilute HF. In our own tests, three new searches in place of the one, with an earlier and less thorough way of following them up, moved 102 barriers by 4 kJ/mol (6%) on average, 13 of them by over 10, and by at most 26. Converging and vibrating the structures again in a triple-zeta basis on every atom moved 21 smaller cases' barriers by 1.2 kJ/mol (1.4%) on average, and by at most 4. The forces leave out the grid's response. Adding it, on a finer grid, moved 34 structures' free energies by 0.3 kJ/mol on average (0.4% of a typical barrier), and by at most 3.", "separate_reactants": {"about": "The zero of every level is the cluster alone at 1 mol/L, and the etchant together with its waters at 1 mol/L, each in the continuum. That leaves out the coming together of F⁻ and NH₄⁺ from a dilute bath, whose free energy is −6 kJ/mol by ωB97M-V at 1 mol/L, from three waters round each. The etchant's waters are arranged as in a further search, for forms with fewer hydrogen bonds, whose softer vibrations lower the free energy. ", "cluster": {"centre": "Si2", "centre's_charge": 1.84, "centre's_neighbours": [{"atoms": "Si2–N5", "group": "N(Si)(Si), which leaves", "length_ang": 1.724, "bond_order": 0.73, "charge": -1.34, "hydrogen_bonds_accepted": 0}, {"atoms": "Si2–N1", "group": "NH₂", "length_ang": 1.697, "bond_order": 0.83, "charge": -1.05, "hydrogen_bonds_accepted": 0, "angle_from_the_leaving_atom": 110}, {"atoms": "Si2–O3", "group": "OH", "length_ang": 1.65, "bond_order": 0.74, "charge": -0.91, "hydrogen_bonds_accepted": 0, "angle_from_the_leaving_atom": 115}, {"atoms": "Si2–O4", "group": "OH", "length_ang": 1.653, "bond_order": 0.73, "charge": -0.9, "hydrogen_bonds_accepted": 0, "angle_from_the_leaving_atom": 102}], "highest_filled_eV": -9.826, "lowest_empty_eV": 0.737}, "etchant_with_its_waters": {"molecules": "F⁻ + NH₄⁺ + 3 H₂O", "highest_filled_eV": -11.274, "imaginary_modes_counted_as_real_per_cm": ["50i", "33i", "23i", "15i"]}}, "mechanism": "associative: the centre takes a new group, and the bond breaks afterwards", "lowest_path_found": [{"point": "the reactants' complex", "molecules": "Si₃H₁₀N₂O₂ + F⁻ + NH₄⁺ + 3 H₂O", "free_energy_at_25_C_kJ_per_mol": {"ωB97M-V": 35.7, "PBE0-D3(BJ)": 21.7, "r²SCAN-D4": 19.6, "LC-ωPBE-D3(BJ)": 36.1, "ωB97M-V in C-PCM": 30.0}, "energy_without_thermal_terms_by_ωB97M-V_kJ_per_mol": -58.6, "centre": "Si2", "centre's_charge": 1.81, "centre's_neighbours": [{"atoms": "Si2–N5", "group": "N(Si)(Si), which leaves", "length_ang": 1.724, "bond_order": 0.73, "charge": -1.34, "hydrogen_bonds_accepted": 0}, {"atoms": "Si2–N1", "group": "NH₃", "length_ang": 1.861, "bond_order": 0.5, "charge": -0.8, "hydrogen_bonds_accepted": 0, "angle_from_the_leaving_atom": 105}, {"atoms": "Si2–O3", "group": "OH", "length_ang": 1.628, "bond_order": 0.79, "charge": -0.94, "hydrogen_bonds_accepted": 0, "angle_from_the_leaving_atom": 108}, {"atoms": "Si2–O4", "group": "O", "length_ang": 1.574, "bond_order": 1.02, "charge": -1.07, "hydrogen_bonds_accepted": 2, "angle_from_the_leaving_atom": 115}]}, {"point": "saddle 1", "what": "Between the two ends of its descents, Si2–F8 forms and H23 moves from N9 to O4.", "unstable_mode_per_cm": "193i", "that_mode_mostly_changes": ["Si2–F8"], "free_energy_at_25_C_kJ_per_mol": {"ωB97M-V": 60.9, "PBE0-D3(BJ)": 56.7, "r²SCAN-D4": 50.7, "LC-ωPBE-D3(BJ)": 62.4, "ωB97M-V in C-PCM": 63.4}, "energy_without_thermal_terms_by_ωB97M-V_kJ_per_mol": -23.2, "centre": "Si2", "centre's_charge": 1.8, "centre's_neighbours": [{"atoms": "Si2–N5", "group": "N(Si)(Si), which leaves", "length_ang": 1.739, "bond_order": 0.68, "charge": -1.34, "hydrogen_bonds_accepted": 0}, {"atoms": "Si2–N1", "group": "NH₃", "length_ang": 1.909, "bond_order": 0.47, "charge": -0.77, "hydrogen_bonds_accepted": 0, "angle_from_the_leaving_atom": 98}, {"atoms": "Si2–O3", "group": "OH", "length_ang": 1.659, "bond_order": 0.73, "charge": -0.91, "hydrogen_bonds_accepted": 0, "angle_from_the_leaving_atom": 115}, {"atoms": "Si2–O4", "group": "O", "length_ang": 1.586, "bond_order": 0.97, "charge": -1.05, "hydrogen_bonds_accepted": 2, "angle_from_the_leaving_atom": 117}, {"atoms": "Si2–F8", "group": "F", "length_ang": 2.26, "bond_order": 0.2, "charge": -0.69, "hydrogen_bonds_accepted": 2, "angle_from_the_leaving_atom": 87}], "other_changing_bonds": [{"atoms": "O4–H23", "length_ang": 1.534, "bond_order": 0.18}, {"atoms": "N9–H23", "length_ang": 1.088, "bond_order": 0.68}]}, {"point": "intermediate 1", "what": "an adduct", "molecules": "Si₃H₁₁N₂O₂F + NH₃ + 3 H₂O", "free_energy_at_25_C_kJ_per_mol": {"ωB97M-V": 11.1, "PBE0-D3(BJ)": 12.5, "r²SCAN-D4": 6.4, "LC-ωPBE-D3(BJ)": 16.7, "ωB97M-V in C-PCM": 9.2}, "energy_without_thermal_terms_by_ωB97M-V_kJ_per_mol": -73.9, "centre": "Si2", "centre's_charge": 1.84, "centre's_neighbours": [{"atoms": "Si2–N5", "group": "N(Si)(Si), which leaves", "length_ang": 1.752, "bond_order": 0.69, "charge": -1.34, "hydrogen_bonds_accepted": 0}, {"atoms": "Si2–N1", "group": "NH₃", "length_ang": 2.004, "bond_order": 0.41, "charge": -0.76, "hydrogen_bonds_accepted": 0, "angle_from_the_leaving_atom": 93}, {"atoms": "Si2–O3", "group": "OH", "length_ang": 1.671, "bond_order": 0.72, "charge": -0.91, "hydrogen_bonds_accepted": 0, "angle_from_the_leaving_atom": 121}, {"atoms": "Si2–O4", "group": "OH", "length_ang": 1.667, "bond_order": 0.7, "charge": -0.89, "hydrogen_bonds_accepted": 2, "angle_from_the_leaving_atom": 117}, {"atoms": "Si2–F8", "group": "F", "length_ang": 1.719, "bond_order": 0.49, "charge": -0.63, "hydrogen_bonds_accepted": 0, "angle_from_the_leaving_atom": 93}]}, {"point": "saddle 2", "what": "Between the two ends of its descents, Si2–O12 forms and H31 moves from O12 to N9.", "unstable_mode_per_cm": "66i", "that_mode_mostly_changes": ["Si2–O12"], "free_energy_at_25_C_kJ_per_mol": {"ωB97M-V": 50.4, "PBE0-D3(BJ)": 56.8, "r²SCAN-D4": 50.2, "LC-ωPBE-D3(BJ)": 61.1, "ωB97M-V in C-PCM": 41.3}, "energy_without_thermal_terms_by_ωB97M-V_kJ_per_mol": -33.5, "centre": "Si2", "centre's_charge": 1.84, "centre's_neighbours": [{"atoms": "Si2–N5", "group": "N(Si)(Si), which leaves", "length_ang": 1.796, "bond_order": 0.66, "charge": -1.31, "hydrogen_bonds_accepted": 0}, {"atoms": "Si2–N1", "group": "NH₃", "length_ang": 1.948, "bond_order": 0.47, "charge": -0.75, "hydrogen_bonds_accepted": 0, "angle_from_the_leaving_atom": 167}, {"atoms": "Si2–O3", "group": "OH", "length_ang": 1.676, "bond_order": 0.69, "charge": -0.93, "hydrogen_bonds_accepted": 0, "angle_from_the_leaving_atom": 103}, {"atoms": "Si2–O4", "group": "OH", "length_ang": 1.717, "bond_order": 0.59, "charge": -0.87, "hydrogen_bonds_accepted": 1, "angle_from_the_leaving_atom": 93}, {"atoms": "Si2–F8", "group": "F", "length_ang": 1.689, "bond_order": 0.52, "charge": -0.6, "hydrogen_bonds_accepted": 0, "angle_from_the_leaving_atom": 90}, {"atoms": "Si2–O12", "group": "OH₂", "length_ang": 2.735, "bond_order": 0.09, "charge": -0.81, "hydrogen_bonds_accepted": 0, "angle_from_the_leaving_atom": 90}]}, {"point": "intermediate 2", "what": "an adduct", "molecules": "Si₃H₁₂N₂O₃F⁻ + NH₄⁺ + 2 H₂O", "free_energy_at_25_C_kJ_per_mol": {"ωB97M-V": 25.4, "PBE0-D3(BJ)": 30.5, "r²SCAN-D4": 20.4, "LC-ωPBE-D3(BJ)": 32.0, "ωB97M-V in C-PCM": 17.5}, "energy_without_thermal_terms_by_ωB97M-V_kJ_per_mol": -75.0, "centre": "Si2", "centre's_charge": 1.8, "centre's_neighbours": [{"atoms": "Si2–N5", "group": "N(Si)(Si), which leaves", "length_ang": 1.863, "bond_order": 0.56, "charge": -1.32, "hydrogen_bonds_accepted": 0}, {"atoms": "Si2–N1", "group": "NH₃", "length_ang": 1.999, "bond_order": 0.41, "charge": -0.75, "hydrogen_bonds_accepted": 0, "angle_from_the_leaving_atom": 88}, {"atoms": "Si2–O3", "group": "OH", "length_ang": 1.777, "bond_order": 0.55, "charge": -0.89, "hydrogen_bonds_accepted": 1, "angle_from_the_leaving_atom": 175}, {"atoms": "Si2–O4", "group": "OH", "length_ang": 1.766, "bond_order": 0.54, "charge": -0.87, "hydrogen_bonds_accepted": 1, "angle_from_the_leaving_atom": 92}, {"atoms": "Si2–F8", "group": "F", "length_ang": 1.744, "bond_order": 0.46, "charge": -0.64, "hydrogen_bonds_accepted": 0, "angle_from_the_leaving_atom": 89}, {"atoms": "Si2–O12", "group": "OH", "length_ang": 1.769, "bond_order": 0.57, "charge": -0.89, "hydrogen_bonds_accepted": 1, "angle_from_the_leaving_atom": 94}]}, {"point": "saddle 3", "what": "Between the two ends of its descents, H30 moves from N9 to N5.", "unstable_mode_per_cm": "1138i", "that_mode_mostly_changes": ["N5–H30", "N9–H30"], "free_energy_at_25_C_kJ_per_mol": {"ωB97M-V": 45.3, "PBE0-D3(BJ)": 46.4, "r²SCAN-D4": 33.5, "LC-ωPBE-D3(BJ)": 46.1, "ωB97M-V in C-PCM": 42.1}, "energy_without_thermal_terms_by_ωB97M-V_kJ_per_mol": -35.2, "centre": "Si2", "centre's_charge": 1.81, "centre's_neighbours": [{"atoms": "Si2–N5", "group": "N(Si)(Si), which leaves", "length_ang": 1.945, "bond_order": 0.47, "charge": -1.21, "hydrogen_bonds_accepted": 1}, {"atoms": "Si2–N1", "group": "NH₃", "length_ang": 1.999, "bond_order": 0.41, "charge": -0.75, "hydrogen_bonds_accepted": 0, "angle_from_the_leaving_atom": 177}, {"atoms": "Si2–O3", "group": "OH", "length_ang": 1.751, "bond_order": 0.56, "charge": -0.89, "hydrogen_bonds_accepted": 1, "angle_from_the_leaving_atom": 93}, {"atoms": "Si2–O4", "group": "OH", "length_ang": 1.773, "bond_order": 0.54, "charge": -0.88, "hydrogen_bonds_accepted": 1, "angle_from_the_leaving_atom": 90}, {"atoms": "Si2–F8", "group": "F", "length_ang": 1.719, "bond_order": 0.48, "charge": -0.65, "hydrogen_bonds_accepted": 0, "angle_from_the_leaving_atom": 90}, {"atoms": "Si2–O12", "group": "OH", "length_ang": 1.738, "bond_order": 0.6, "charge": -0.95, "hydrogen_bonds_accepted": 0, "angle_from_the_leaving_atom": 93}], "other_changing_bonds": [{"atoms": "N5–H30", "length_ang": 1.311, "bond_order": 0.41}, {"atoms": "N9–H30", "length_ang": 1.301, "bond_order": 0.43}]}, {"point": "intermediate 3", "what": "an adduct", "molecules": "Si₃H₁₃N₂O₃F + NH₃ + 2 H₂O", "free_energy_at_25_C_kJ_per_mol": {"ωB97M-V": 26.1, "PBE0-D3(BJ)": 35.4, "r²SCAN-D4": 26.2, "LC-ωPBE-D3(BJ)": 30.8, "ωB97M-V in C-PCM": 25.4}, "energy_without_thermal_terms_by_ωB97M-V_kJ_per_mol": -55.7, "centre": "Si2", "centre's_charge": 1.82, "centre's_neighbours": [{"atoms": "Si2–N5", "group": "NH(Si)(Si), which leaves", "length_ang": 2.015, "bond_order": 0.41, "charge": -1.1, "hydrogen_bonds_accepted": 0}, {"atoms": "Si2–N1", "group": "NH₃", "length_ang": 1.97, "bond_order": 0.43, "charge": -0.75, "hydrogen_bonds_accepted": 0, "angle_from_the_leaving_atom": 176}, {"atoms": "Si2–O3", "group": "OH", "length_ang": 1.755, "bond_order": 0.56, "charge": -0.87, "hydrogen_bonds_accepted": 1, "angle_from_the_leaving_atom": 89}, {"atoms": "Si2–O4", "group": "OH", "length_ang": 1.739, "bond_order": 0.59, "charge": -0.89, "hydrogen_bonds_accepted": 1, "angle_from_the_leaving_atom": 90}, {"atoms": "Si2–F8", "group": "F", "length_ang": 1.734, "bond_order": 0.47, "charge": -0.64, "hydrogen_bonds_accepted": 0, "angle_from_the_leaving_atom": 88}, {"atoms": "Si2–O12", "group": "OH", "length_ang": 1.718, "bond_order": 0.61, "charge": -0.95, "hydrogen_bonds_accepted": 0, "angle_from_the_leaving_atom": 92}], "imaginary_modes_counted_as_real_per_cm": ["19i"]}, {"point": "saddle 4", "what": "Between the two ends of its descents, Si2–N5 breaks.", "unstable_mode_per_cm": "97i", "that_mode_mostly_changes": ["Si2–N5"], "free_energy_at_25_C_kJ_per_mol": {"ωB97M-V": 40.0, "PBE0-D3(BJ)": 51.7, "r²SCAN-D4": 39.7, "LC-ωPBE-D3(BJ)": 51.7, "ωB97M-V in C-PCM": 37.1}, "energy_without_thermal_terms_by_ωB97M-V_kJ_per_mol": -48.7, "centre": "Si2", "centre's_charge": 1.85, "centre's_neighbours": [{"atoms": "Si2–N5", "group": "NH(Si)(Si), which leaves", "length_ang": 2.518, "bond_order": 0.16, "charge": -1.14, "hydrogen_bonds_accepted": 0}, {"atoms": "Si2–N1", "group": "NH₃", "length_ang": 1.912, "bond_order": 0.47, "charge": -0.76, "hydrogen_bonds_accepted": 0, "angle_from_the_leaving_atom": 176}, {"atoms": "Si2–O3", "group": "OH", "length_ang": 1.725, "bond_order": 0.6, "charge": -0.89, "hydrogen_bonds_accepted": 1, "angle_from_the_leaving_atom": 89}, {"atoms": "Si2–O4", "group": "OH", "length_ang": 1.733, "bond_order": 0.62, "charge": -0.89, "hydrogen_bonds_accepted": 1, "angle_from_the_leaving_atom": 83}, {"atoms": "Si2–F8", "group": "F", "length_ang": 1.711, "bond_order": 0.5, "charge": -0.63, "hydrogen_bonds_accepted": 0, "angle_from_the_leaving_atom": 84}, {"atoms": "Si2–O12", "group": "OH", "length_ang": 1.679, "bond_order": 0.69, "charge": -0.94, "hydrogen_bonds_accepted": 0, "angle_from_the_leaving_atom": 85}]}, {"point": "the products' complex", "molecules": "SiH₆NO₃F + Si₂H₇N + NH₃ + 2 H₂O", "free_energy_at_25_C_kJ_per_mol": {"ωB97M-V": -26.4, "PBE0-D3(BJ)": -24.9, "r²SCAN-D4": -33.5, "LC-ωPBE-D3(BJ)": -18.7, "ωB97M-V in C-PCM": -31.4}, "energy_without_thermal_terms_by_ωB97M-V_kJ_per_mol": -111.0, "centre": "Si2", "centre's_charge": 1.89, "centre's_neighbours": [{"atoms": "Si2–N5", "group": "NH(Si)(Si), which leaves", "length_ang": 3.792, "bond_order": 0, "charge": -1.2, "hydrogen_bonds_accepted": 0}, {"atoms": "Si2–N1", "group": "NH₃", "length_ang": 1.965, "bond_order": 0.42, "charge": -0.76, "hydrogen_bonds_accepted": 0}, {"atoms": "Si2–O3", "group": "OH", "length_ang": 1.669, "bond_order": 0.71, "charge": -0.92, "hydrogen_bonds_accepted": 0}, {"atoms": "Si2–O4", "group": "OH", "length_ang": 1.657, "bond_order": 0.71, "charge": -0.9, "hydrogen_bonds_accepted": 2}, {"atoms": "Si2–F8", "group": "F", "length_ang": 1.707, "bond_order": 0.52, "charge": -0.64, "hydrogen_bonds_accepted": 0}, {"atoms": "Si2–O12", "group": "OH", "length_ang": 1.679, "bond_order": 0.69, "charge": -0.9, "hydrogen_bonds_accepted": 1}]}], "barrier": {"at_25_C_kJ_per_mol": {"ωB97M-V": 60.9, "PBE0-D3(BJ)": 56.8, "r²SCAN-D4": 50.7, "LC-ωPBE-D3(BJ)": 62.4, "ωB97M-V in C-PCM": 63.4}, "range_over_the_methods_kJ_per_mol": 12.7, "that_range_as_percent_of_ωB97M-V's_barrier": 21, "by_ωB97M-V_it_runs": "from the separate reactants to saddle 1", "its_parts_by_ωB97M-V_kJ_per_mol": {"energy_in_a_vacuum": -92.5, "the_continuum": 69.3, "zero_point_energy": 18.6, "thermal_enthalpy": -6.9, "minus_T_times_entropy": 72.4}, "the_same_rise_by_the_structures'_B3LYP-D4_kJ_per_mol": 62.2}, "rates": [{"celsius": 25, "barrier_by_ωB97M-V_kJ_per_mol": 60.9, "log10_of_the_rate_per_second_with_1_mol_per_L_of_etchant_with_its_parts_together": {"ωB97M-V": 2.1, "PBE0-D3(BJ)": 2.8, "r²SCAN-D4": 3.9, "LC-ωPBE-D3(BJ)": 1.9, "ωB97M-V in C-PCM": 1.7}}, {"celsius": 80, "barrier_by_ωB97M-V_kJ_per_mol": 73.6, "log10_of_the_rate_per_second_with_1_mol_per_L_of_etchant_with_its_parts_together": {"ωB97M-V": 2.0, "PBE0-D3(BJ)": 2.6, "r²SCAN-D4": 3.5, "LC-ωPBE-D3(BJ)": 1.7, "ωB97M-V in C-PCM": 1.6}}], "another_path": {"mechanism": "associative: the centre takes a new group, and the bond breaks afterwards", "points": ["the reactants' complex", {"point": "saddle 5", "what": "Between the two ends of its descents, Si2–O12 forms and H16 moves from N9 to O4.", "unstable_mode_per_cm": "130i", "that_mode_mostly_changes": ["Si2–O12"], "free_energy_at_25_C_kJ_per_mol": {"ωB97M-V": 71.9, "PBE0-D3(BJ)": 67.7, "r²SCAN-D4": 60.6, "LC-ωPBE-D3(BJ)": 73.4, "ωB97M-V in C-PCM": 67.1}, "energy_without_thermal_terms_by_ωB97M-V_kJ_per_mol": -12.9, "centre": "Si2", "centre's_charge": 1.81, "centre's_neighbours": [{"atoms": "Si2–N5", "group": "N(Si)(Si), which leaves", "length_ang": 1.721, "bond_order": 0.73, "charge": -1.34, "hydrogen_bonds_accepted": 0}, {"atoms": "Si2–N1", "group": "NH₃", "length_ang": 1.908, "bond_order": 0.48, "charge": -0.76, "hydrogen_bonds_accepted": 0, "angle_from_the_leaving_atom": 98}, {"atoms": "Si2–O3", "group": "OH", "length_ang": 1.622, "bond_order": 0.83, "charge": -0.93, "hydrogen_bonds_accepted": 0, "angle_from_the_leaving_atom": 121}, {"atoms": "Si2–O4", "group": "OH", "length_ang": 1.626, "bond_order": 0.79, "charge": -0.91, "hydrogen_bonds_accepted": 2, "angle_from_the_leaving_atom": 115}, {"atoms": "Si2–O12", "group": "OH₂", "length_ang": 2.323, "bond_order": 0.21, "charge": -0.75, "hydrogen_bonds_accepted": 0, "angle_from_the_leaving_atom": 85}], "other_changing_bonds": [{"atoms": "O4–H16", "length_ang": 1.066, "bond_order": 0.58}, {"atoms": "N9–H16", "length_ang": 1.514, "bond_order": 0.26}], "other_imaginary_modes_counted_as_real_per_cm": ["25i"]}, {"point": "intermediate 4", "what": "an adduct", "molecules": "Si₃H₁₃N₂O₃⁺ + F⁻ + NH₃ + 2 H₂O", "free_energy_at_25_C_kJ_per_mol": {"ωB97M-V": 63.5, "PBE0-D3(BJ)": 58.7, "r²SCAN-D4": 52.6, "LC-ωPBE-D3(BJ)": 63.1, "ωB97M-V in C-PCM": 57.3}, "energy_without_thermal_terms_by_ωB97M-V_kJ_per_mol": -25.3, "centre": "Si2", "centre's_charge": 1.8, "centre's_neighbours": [{"atoms": "Si2–N5", "group": "N(Si)(Si), which leaves", "length_ang": 1.745, "bond_order": 0.7, "charge": -1.34, "hydrogen_bonds_accepted": 0}, {"atoms": "Si2–N1", "group": "NH₃", "length_ang": 1.971, "bond_order": 0.44, "charge": -0.76, "hydrogen_bonds_accepted": 0, "angle_from_the_leaving_atom": 93}, {"atoms": "Si2–O3", "group": "OH", "length_ang": 1.652, "bond_order": 0.77, "charge": -0.92, "hydrogen_bonds_accepted": 0, "angle_from_the_leaving_atom": 122}, {"atoms": "Si2–O4", "group": "OH", "length_ang": 1.648, "bond_order": 0.75, "charge": -0.9, "hydrogen_bonds_accepted": 2, "angle_from_the_leaving_atom": 116}, {"atoms": "Si2–O12", "group": "OH₂", "length_ang": 1.921, "bond_order": 0.4, "charge": -0.72, "hydrogen_bonds_accepted": 0, "angle_from_the_leaving_atom": 91}]}, {"point": "saddle 6", "what": "Between the two ends of its descents, H24 moves from O12 to N9.", "unstable_mode_per_cm": "509i", "that_mode_mostly_changes": ["N9–H24", "O12–H24"], "free_energy_at_25_C_kJ_per_mol": {"ωB97M-V": 68.9, "PBE0-D3(BJ)": 60.2, "r²SCAN-D4": 53.4, "LC-ωPBE-D3(BJ)": 66.4, "ωB97M-V in C-PCM": 62.2}, "energy_without_thermal_terms_by_ωB97M-V_kJ_per_mol": -19.7, "centre": "Si2", "centre's_charge": 1.81, "centre's_neighbours": [{"atoms": "Si2–N5", "group": "N(Si)(Si), which leaves", "length_ang": 1.75, "bond_order": 0.71, "charge": -1.33, "hydrogen_bonds_accepted": 0}, {"atoms": "Si2–N1", "group": "NH₃", "length_ang": 1.885, "bond_order": 0.51, "charge": -0.78, "hydrogen_bonds_accepted": 0, "angle_from_the_leaving_atom": 118}, {"atoms": "Si2–O3", "group": "OH", "length_ang": 1.656, "bond_order": 0.77, "charge": -0.92, "hydrogen_bonds_accepted": 0, "angle_from_the_leaving_atom": 123}, {"atoms": "Si2–O4", "group": "OH", "length_ang": 1.735, "bond_order": 0.59, "charge": -0.93, "hydrogen_bonds_accepted": 0, "angle_from_the_leaving_atom": 96}, {"atoms": "Si2–O12", "group": "OH₂", "length_ang": 1.852, "bond_order": 0.46, "charge": -0.78, "hydrogen_bonds_accepted": 0, "angle_from_the_leaving_atom": 89}], "other_changing_bonds": [{"atoms": "N9–H24", "length_ang": 1.378, "bond_order": 0.36}, {"atoms": "O12–H24", "length_ang": 1.144, "bond_order": 0.49}]}, {"point": "intermediate 5", "what": "an adduct", "molecules": "Si₃H₁₂N₂O₃ + F⁻ + NH₄⁺ + 2 H₂O", "free_energy_at_25_C_kJ_per_mol": {"ωB97M-V": 20.6, "PBE0-D3(BJ)": 18.5, "r²SCAN-D4": 12.6, "LC-ωPBE-D3(BJ)": 22.0, "ωB97M-V in C-PCM": 20.2}, "energy_without_thermal_terms_by_ωB97M-V_kJ_per_mol": -70.2, "centre": "Si2", "centre's_charge": 1.81, "centre's_neighbours": [{"atoms": "Si2–N5", "group": "N(Si)(Si), which leaves", "length_ang": 1.772, "bond_order": 0.64, "charge": -1.34, "hydrogen_bonds_accepted": 0}, {"atoms": "Si2–N1", "group": "NH₃", "length_ang": 2.044, "bond_order": 0.38, "charge": -0.76, "hydrogen_bonds_accepted": 0, "angle_from_the_leaving_atom": 89}, {"atoms": "Si2–O3", "group": "OH", "length_ang": 1.74, "bond_order": 0.6, "charge": -0.92, "hydrogen_bonds_accepted": 1, "angle_from_the_leaving_atom": 98}, {"atoms": "Si2–O4", "group": "OH", "length_ang": 1.682, "bond_order": 0.7, "charge": -0.91, "hydrogen_bonds_accepted": 0, "angle_from_the_leaving_atom": 117}, {"atoms": "Si2–O12", "group": "OH", "length_ang": 1.665, "bond_order": 0.74, "charge": -0.93, "hydrogen_bonds_accepted": 0, "angle_from_the_leaving_atom": 114}], "imaginary_modes_counted_as_real_per_cm": ["27i"]}, {"point": "saddle 7", "what": "Between the two ends of its descents, Si2–F8 forms.", "unstable_mode_per_cm": "100i", "that_mode_mostly_changes": ["Si2–F8"], "free_energy_at_25_C_kJ_per_mol": {"ωB97M-V": 56.7, "PBE0-D3(BJ)": 61.9, "r²SCAN-D4": 52.1, "LC-ωPBE-D3(BJ)": 61.2, "ωB97M-V in C-PCM": 56.7}, "energy_without_thermal_terms_by_ωB97M-V_kJ_per_mol": -35.8, "centre": "Si2", "centre's_charge": 1.79, "centre's_neighbours": [{"atoms": "Si2–N5", "group": "N(Si)(Si), which leaves", "length_ang": 1.786, "bond_order": 0.62, "charge": -1.33, "hydrogen_bonds_accepted": 0}, {"atoms": "Si2–N1", "group": "NH₃", "length_ang": 1.978, "bond_order": 0.43, "charge": -0.75, "hydrogen_bonds_accepted": 0, "angle_from_the_leaving_atom": 94}, {"atoms": "Si2–O3", "group": "OH", "length_ang": 1.729, "bond_order": 0.6, "charge": -0.87, "hydrogen_bonds_accepted": 1, "angle_from_the_leaving_atom": 100}, {"atoms": "Si2–O4", "group": "OH", "length_ang": 1.717, "bond_order": 0.64, "charge": -0.93, "hydrogen_bonds_accepted": 0, "angle_from_the_leaving_atom": 97}, {"atoms": "Si2–F8", "group": "F", "length_ang": 2.4, "bond_order": 0.15, "charge": -0.67, "hydrogen_bonds_accepted": 2, "angle_from_the_leaving_atom": 169}, {"atoms": "Si2–O12", "group": "OH", "length_ang": 1.727, "bond_order": 0.64, "charge": -0.93, "hydrogen_bonds_accepted": 0, "angle_from_the_leaving_atom": 104}]}, "intermediate 2", "saddle 3", "intermediate 3", "saddle 4", "the products' complex"], "barrier_at_25_C_kJ_per_mol": {"ωB97M-V": 71.9, "PBE0-D3(BJ)": 67.7, "r²SCAN-D4": 60.6, "LC-ωPBE-D3(BJ)": 73.4, "ωB97M-V in C-PCM": 67.1}}, "other_minima": [{"point": "intermediate 6", "what": "an adduct", "molecules": "Si₃H₁₀N₂O₂F⁻ + NH₄⁺ + 3 H₂O", "free_energy_at_25_C_kJ_per_mol": {"ωB97M-V": 24.3, "PBE0-D3(BJ)": 20.2, "r²SCAN-D4": 11.8, "LC-ωPBE-D3(BJ)": 25.0, "ωB97M-V in C-PCM": 26.6}, "energy_without_thermal_terms_by_ωB97M-V_kJ_per_mol": -60.5, "centre": "Si2", "centre's_charge": 1.82, "centre's_neighbours": [{"atoms": "Si2–N5", "group": "N(Si)(Si), which leaves", "length_ang": 1.762, "bond_order": 0.68, "charge": -1.34, "hydrogen_bonds_accepted": 0}, {"atoms": "Si2–N1", "group": "NH₃", "length_ang": 2.047, "bond_order": 0.38, "charge": -0.76, "hydrogen_bonds_accepted": 0, "angle_from_the_leaving_atom": 92}, {"atoms": "Si2–O3", "group": "OH", "length_ang": 1.689, "bond_order": 0.68, "charge": -0.89, "hydrogen_bonds_accepted": 1, "angle_from_the_leaving_atom": 119}, {"atoms": "Si2–O4", "group": "O", "length_ang": 1.622, "bond_order": 0.83, "charge": -1.0, "hydrogen_bonds_accepted": 3, "angle_from_the_leaving_atom": 119}, {"atoms": "Si2–F8", "group": "F", "length_ang": 1.739, "bond_order": 0.47, "charge": -0.64, "hydrogen_bonds_accepted": 0, "angle_from_the_leaving_atom": 92}]}], "ways_into_side_wells": [{"from": "the reactants' complex", "to": "intermediate 6", "point": "saddle 8", "what": "Between the two ends of its descents, Si2–F8 forms.", "unstable_mode_per_cm": "159i", "that_mode_mostly_changes": ["Si2–F8"], "free_energy_at_25_C_kJ_per_mol": {"ωB97M-V": 55.5, "PBE0-D3(BJ)": 52.4, "r²SCAN-D4": 45.4, "LC-ωPBE-D3(BJ)": 56.5, "ωB97M-V in C-PCM": 62.4}, "energy_without_thermal_terms_by_ωB97M-V_kJ_per_mol": -25.2, "centre": "Si2", "centre's_charge": 1.8, "centre's_neighbours": [{"atoms": "Si2–N5", "group": "N(Si)(Si), which leaves", "length_ang": 1.736, "bond_order": 0.69, "charge": -1.34, "hydrogen_bonds_accepted": 0}, {"atoms": "Si2–N1", "group": "NH₃", "length_ang": 1.911, "bond_order": 0.46, "charge": -0.77, "hydrogen_bonds_accepted": 0, "angle_from_the_leaving_atom": 99}, {"atoms": "Si2–O3", "group": "OH", "length_ang": 1.652, "bond_order": 0.74, "charge": -0.91, "hydrogen_bonds_accepted": 0, "angle_from_the_leaving_atom": 114}, {"atoms": "Si2–O4", "group": "O", "length_ang": 1.577, "bond_order": 0.99, "charge": -1.05, "hydrogen_bonds_accepted": 2, "angle_from_the_leaving_atom": 116}, {"atoms": "Si2–F8", "group": "F", "length_ang": 2.346, "bond_order": 0.17, "charge": -0.66, "hydrogen_bonds_accepted": 2, "angle_from_the_leaving_atom": 88}]}], "net_reaction": {"about": "That bond's reaction with the neutral reagent, between separate molecules in the continuum with no explicit water, each at 1 mol/L but for water, which is pure. Against eight measured equilibria, ωB97M-V's net reactions are 28 kJ/mol (109%) too favourable for the four in which HF replaces a borate's OH, and 6 (47%) off on average for the rest. Against the NBS tables (Wagman et al., J. Phys. Chem. Ref. Data 11, Suppl. 2, 1982), ωB97M-V in SMD hydrates a lone HF 14 kJ/mol (43%) too weakly, and a water 4 kJ/mol (16%) too strongly, which by itself makes the side with HF too high.", "smiles": "F + N[Si](O)(O)N([SiH3])[SiH3] >> N[Si](O)(O)F + [SiH3]N[SiH3]", "free_energy_at_25_C_kJ_per_mol": {"ωB97M-V": -78.3, "PBE0-D3(BJ)": -74.3, "r²SCAN-D4": -83.7, "LC-ωPBE-D3(BJ)": -72.1, "CCSD(T)": -78.2, "ωB97M-V in C-PCM": -78.0}, "energy_without_thermal_terms_by_ωB97M-V_kJ_per_mol": -65.5}, "other_saddles_or_held_points": {"about": "These are the structures' own B3LYP-D4 energies, with no thermal terms, above the reactants' complex. None is on the paths above.", "list": [{"between": ["the reactants' complex", "an adduct"], "is_a_saddle": true, "energy_kJ_per_mol": 50.7, "changing_bonds_ang": ["Si–F 2.31"]}, {"between": ["intermediate 1", "an adduct"], "is_a_saddle": true, "energy_kJ_per_mol": 56.9, "changing_bonds_ang": ["Si–O 2.31"]}, {"between": ["the products' complex", "an adduct"], "is_a_saddle": true, "energy_kJ_per_mol": 63.7, "changing_bonds_ang": ["Si–N 2.35"]}, {"between": ["the products' complex", "an adduct"], "is_a_saddle": true, "energy_kJ_per_mol": 75.3, "changing_bonds_ang": ["Si–N 2.31"]}, {"between": ["an adduct", "an adduct"], "is_a_saddle": true, "energy_kJ_per_mol": 75.5, "changing_bonds_ang": ["N–H 1.27", "N–H 1.35"]}, {"between": ["intermediate 6", "an adduct"], "is_a_saddle": true, "energy_kJ_per_mol": 78.4, "changing_bonds_ang": ["N–H 1.27", "N–H 1.35"]}]}, "starts_in_the_search": 9607, "series": ["Si–N(SiH₃)₂, with NH₂ or OH on the centre, in which what changes is the number of OH groups on the centre", "Si(NH₂)(OH)₂–N(SiH₃)₂ with each etchant"], "structures_ang": {"the separate cluster": ["N -1.350 0.827 1.599", "Si -0.063 -0.157 1.097", "O -0.504 -1.651 1.643", "O 1.455 0.200 1.646", "N 0.132 -0.035 -0.611", "Si -1.292 -0.124 -1.620", "Si 1.706 0.233 -1.321", "H -1.839 0.652 2.474", "H -1.383 1.812 1.344", "H 0.151 -2.362 1.593", "H 1.636 0.141 2.595", "H -2.321 -0.958 -0.956", "H -0.936 -0.737 -2.922", "H -1.872 1.218 -1.885", "H 1.525 0.271 -2.794", "H 2.655 -0.857 -0.986", "H 2.299 1.524 -0.896"], "the reactants' complex": ["N -0.256 -1.589 -0.260", "Si -0.431 0.154 -0.888", "O 0.813 0.275 -1.931", "O -0.453 1.073 0.389", "N -1.888 0.158 -1.810", "Si -3.312 0.826 -1.049", "Si -1.884 -0.425 -3.456", "F 3.093 0.258 -0.845", "N 2.097 1.774 1.130", "O 2.371 -1.705 0.774", "O -0.748 0.132 2.834", "O 1.908 -0.308 3.159", "H -0.348 -2.296 -0.999", "H -0.955 -1.819 0.456", "H 1.754 0.266 -1.551", "H -0.691 0.474 1.890", "H -3.211 2.294 -0.857", "H -3.543 0.198 0.275", "H -4.475 0.550 -1.926", "H -3.273 -0.749 -3.857", "H -1.050 -1.649 -3.547", "H -1.344 0.578 -4.408", "H 1.076 1.654 0.887", "H 0.919 -0.213 3.153", "H 2.349 2.762 1.214", "H 2.644 1.304 0.364", "H 2.735 -1.002 0.176", "H 2.285 -1.271 1.652", "H 2.148 -0.588 4.055", "H -1.295 -0.666 2.784", "H 2.272 1.277 2.017", "H 0.693 -1.723 0.175"], "saddle 1": ["N -1.110 0.591 -2.181", "Si 0.277 -0.089 -1.061", "O 0.878 -0.983 -2.323", "O 0.864 1.290 -0.544", "N -0.723 -0.976 0.052", "Si -0.866 -0.371 1.676", "Si -1.426 -2.491 -0.417", "F 2.044 -1.145 -0.127", "N 2.941 1.095 1.015", "O -0.516 3.409 0.127", "O 1.789 -2.968 1.694", "O -2.896 2.313 -0.622", "H -1.634 -0.140 -2.672", "H -0.728 1.207 -2.907", "H 1.656 -1.475 -2.009", "H 1.201 -3.647 1.334", "H -1.498 -1.423 2.511", "H -1.724 0.841 1.739", "H 0.445 -0.022 2.271", "H -2.573 -2.803 0.470", "H -0.464 -3.623 -0.340", "H -1.910 -2.410 -1.819", "H 2.077 1.326 0.395", "H -3.230 1.801 0.130", "H 3.030 0.076 0.855", "H 2.765 1.289 2.004", "H -0.433 3.496 1.088", "H 0.026 2.593 -0.113", "H -2.090 2.773 -0.272", "H 1.844 -2.275 0.979", "H 3.784 1.588 0.711", "H -1.800 1.153 -1.646"], "intermediate 1": ["N -0.771 -0.281 -1.823", "Si 0.691 -0.871 -0.586", "O 1.471 -1.319 -1.994", "O 0.683 0.705 -0.044", "N -0.357 -2.000 0.248", "Si -0.068 -2.240 1.952", "Si -1.567 -3.003 -0.489", "F 2.048 -1.285 0.384", "N 2.353 1.541 1.851", "O 0.663 2.851 -1.761", "O -2.102 3.116 -1.219", "O -1.765 1.428 1.025", "H -1.080 -0.991 -2.493", "H -0.436 0.502 -2.392", "H 2.353 -1.691 -1.848", "H -0.860 1.180 0.718", "H 0.978 -3.253 2.244", "H -1.337 -2.735 2.549", "H 0.291 -0.968 2.619", "H -1.234 -3.231 -1.918", "H -2.925 -2.399 -0.433", "H -1.618 -4.311 0.208", "H 1.356 0.973 0.685", "H -1.627 1.894 1.862", "H 3.336 1.472 1.575", "H 2.251 0.994 2.709", "H -1.156 3.117 -1.483", "H 1.205 3.561 -1.385", "H -2.101 2.566 -0.406", "H 0.741 2.101 -1.124", "H 2.185 2.518 2.102", "H -1.601 0.062 -1.332"], "saddle 2": ["N 0.324 -1.789 -1.661", "Si -0.151 -0.063 -0.893", "O -1.539 -0.028 -1.832", "O -0.637 -0.918 0.515", "N -0.192 1.524 -0.053", "Si -1.014 1.609 1.469", "Si 0.548 2.904 -0.789", "F 1.073 0.507 -1.909", "N 2.806 1.396 2.088", "O -2.038 -3.601 -1.612", "O -2.918 -2.333 0.668", "O 2.133 -0.706 0.467", "H -0.459 -2.463 -1.606", "H 1.119 -2.209 -1.172", "H -2.051 0.788 -1.739", "H 0.106 -1.249 1.042", "H -0.313 0.933 2.592", "H -2.408 1.096 1.419", "H -1.109 3.044 1.858", "H 0.122 3.102 -2.199", "H 2.035 2.874 -0.767", "H 0.146 4.125 -0.041", "H 2.085 1.541 2.799", "H 3.691 1.282 2.587", "H 2.877 2.270 1.561", "H 2.844 -0.766 -0.189", "H -2.445 -3.218 -0.797", "H -1.858 -4.527 -1.389", "H -2.105 -1.764 0.659", "H -3.656 -1.722 0.520", "H 2.392 0.074 1.052", "H 0.593 -1.713 -2.646"], "intermediate 2": ["N -0.881 0.310 -2.061", "Si 0.489 0.239 -0.607", "O 0.753 -1.463 -1.045", "O -0.866 -0.222 0.429", "N 0.192 2.056 -0.321", "Si -1.069 2.510 0.754", "Si 1.136 3.201 -1.188", "F 1.661 0.667 -1.825", "N 0.070 -3.279 0.800", "O 1.382 -1.600 2.705", "O -2.584 -2.233 0.044", "O 1.702 0.124 0.676", "H -1.752 0.744 -1.747", "H -1.116 -0.622 -2.411", "H 1.575 -1.583 -1.539", "H -0.584 -0.393 1.337", "H -0.917 1.989 2.140", "H -2.438 2.148 0.289", "H -1.079 3.997 0.887", "H 2.601 3.099 -0.943", "H 0.752 4.578 -0.760", "H 0.933 3.176 -2.665", "H -0.960 -3.239 0.824", "H 0.472 -2.876 1.670", "H 0.394 -2.649 0.002", "H 0.385 -4.245 0.673", "H 1.559 -0.951 1.965", "H 2.256 -1.873 3.022", "H -1.999 -1.432 0.147", "H -3.383 -2.030 0.553", "H 1.865 0.998 1.055", "H -0.547 0.855 -2.859"], "saddle 3": ["N -1.779 -2.024 -1.081", "Si -0.611 -0.727 -0.106", "O -0.113 -0.039 -1.637", "O -1.989 0.386 -0.036", "N 0.472 0.525 0.915", "Si 1.832 1.191 0.016", "Si -0.454 1.724 1.816", "F -1.155 -1.462 1.350", "N 1.504 -1.018 2.750", "O -2.077 2.223 -1.947", "O 1.569 -0.998 -3.489", "O 0.663 -1.907 -0.169", "H -2.058 -2.807 -0.486", "H -2.637 -1.594 -1.436", "H -0.628 0.727 -1.937", "H -2.702 0.102 0.550", "H 2.598 0.143 -0.688", "H 2.752 1.812 1.011", "H 1.434 2.268 -0.920", "H 0.495 2.355 2.780", "H -1.527 1.107 2.623", "H -0.979 2.824 0.976", "H 2.425 -0.591 -3.288", "H 2.377 -1.449 2.436", "H 0.826 -1.765 2.917", "H 1.686 -0.540 3.636", "H -1.654 3.017 -1.587", "H -2.169 1.612 -1.167", "H 0.948 -0.623 -2.809", "H 1.011 -0.234 1.837", "H 1.228 -1.816 -0.947", "H -1.288 -2.422 -1.886"], "intermediate 3": ["N -2.211 -1.066 -1.146", "Si -0.775 -0.052 -0.254", "O -0.599 0.953 -1.682", "O -0.953 -1.029 1.174", "N 0.593 1.092 0.683", "Si 1.694 1.928 -0.455", "Si -0.073 2.139 1.971", "F -1.996 1.030 0.334", "N 2.317 -0.700 2.124", "O -0.148 -0.018 -4.163", "O -0.819 -3.718 1.012", "O 0.420 -1.150 -0.817", "H -2.239 -2.035 -0.818", "H -3.138 -0.665 -0.975", "H -1.201 1.709 -1.700", "H -1.650 -0.722 1.767", "H 2.193 1.014 -1.497", "H 2.857 2.373 0.359", "H 1.047 3.133 -1.008", "H 1.084 2.654 2.748", "H -0.936 1.360 2.878", "H -0.779 3.289 1.373", "H 1.841 -1.086 2.942", "H 3.191 -0.290 2.459", "H -0.855 -2.727 1.064", "H 2.571 -1.495 1.534", "H -0.790 -0.733 -4.283", "H -0.341 0.341 -3.259", "H -0.213 -3.898 0.279", "H 1.208 0.393 1.200", "H 0.781 -0.927 -1.684", "H -2.082 -1.095 -2.161"], "saddle 4": ["N 0.897 -0.039 -2.597", "Si 0.175 -0.224 -0.836", "O 1.331 -1.387 -0.301", "O -0.904 -1.526 -1.214", "N -0.933 -0.376 1.420", "Si 0.192 0.219 2.633", "Si -2.554 0.293 1.321", "F -1.095 0.865 -1.194", "N 0.047 3.563 0.040", "O -1.385 -3.416 0.686", "O 3.723 -0.814 -1.462", "O 1.093 0.991 -0.128", "H 1.920 -0.145 -2.584", "H 0.694 0.880 -3.001", "H 1.075 -2.300 -0.489", "H -1.767 -1.227 -1.532", "H 1.536 -0.364 2.457", "H 0.217 1.696 2.583", "H -0.287 -0.169 3.991", "H -3.321 0.004 2.564", "H -2.456 1.762 1.184", "H -3.286 -0.313 0.190", "H -0.859 3.467 0.504", "H -0.134 4.000 -0.867", "H 0.589 4.235 0.587", "H -0.984 -1.404 1.443", "H -0.555 -3.895 0.829", "H -1.197 -2.807 -0.071", "H 4.090 -1.628 -1.835", "H 2.919 -1.103 -0.961", "H 0.688 1.902 -0.108", "H 0.531 -0.739 -3.250"], "the products' complex": ["N 0.457 1.953 0.273", "Si -1.364 1.215 0.246", "O -1.465 1.850 -1.295", "O -0.692 -0.282 0.476", "N 1.275 -0.731 -1.657", "Si 0.643 -0.421 -3.233", "Si 2.853 -1.240 -1.185", "F -2.972 0.642 0.215", "N -2.146 -2.516 0.460", "O 1.153 -0.648 2.462", "O 0.138 1.657 3.757", "O -1.649 2.186 1.586", "H 0.941 1.766 1.157", "H 0.462 2.968 0.141", "H -2.309 1.683 -1.737", "H 0.583 -0.681 -0.894", "H -0.773 -0.861 -3.302", "H 1.446 -1.172 -4.233", "H 0.692 1.016 -3.618", "H 2.929 -2.691 -0.859", "H 3.789 -0.969 -2.304", "H 3.297 -0.498 0.025", "H -2.815 -2.568 1.232", "H -2.557 2.136 1.921", "H -1.550 -3.344 0.530", "H -2.687 -2.615 -0.403", "H 0.520 -0.561 1.707", "H 2.026 -0.482 2.076", "H -0.519 1.912 3.078", "H 0.555 0.852 3.378", "H -1.298 -1.109 0.472", "H 1.037 1.551 -0.470"], "saddle 5": ["N 0.436 -1.916 1.251", "Si 0.368 -0.652 -0.177", "O 0.398 -1.817 -1.307", "O -1.024 0.078 0.241", "N 1.799 0.217 0.220", "Si 1.732 1.385 1.517", "Si 3.198 0.230 -0.825", "F -0.770 -1.130 -3.440", "N -2.424 -0.484 2.333", "O -1.479 2.579 -0.783", "O -2.923 -0.613 -1.937", "O 0.284 0.749 -2.029", "H 0.473 -1.492 2.185", "H -0.374 -2.548 1.247", "H -0.021 -1.628 -2.207", "H -1.583 -0.181 1.111", "H 1.028 2.630 1.119", "H 3.126 1.728 1.888", "H 1.026 0.799 2.683", "H 3.405 1.569 -1.434", "H 3.038 -0.779 -1.893", "H 4.412 -0.089 -0.031", "H -3.220 0.156 2.391", "H -0.175 0.217 -2.731", "H -2.808 -1.433 2.324", "H -1.898 -0.384 3.204", "H -1.411 1.743 -0.265", "H -0.955 3.221 -0.280", "H -2.434 -0.326 -1.143", "H -2.200 -0.833 -2.575", "H -0.290 1.517 -1.830", "H 1.268 -2.511 1.171"], "intermediate 4": ["N 0.385 -1.830 1.205", "Si 0.322 -0.569 -0.308", "O 0.383 -1.902 -1.282", "O -1.098 0.099 0.194", "N 1.769 0.255 0.216", "Si 1.698 1.324 1.587", "Si 3.160 0.333 -0.831", "F -0.775 -0.974 -3.509", "N -2.379 -0.514 2.416", "O -1.243 2.585 -0.958", "O -2.979 -0.633 -1.968", "O 0.248 0.516 -1.891", "H 0.412 -1.392 2.130", "H -0.416 -2.470 1.203", "H 0.058 -1.774 -2.204", "H -1.571 -0.170 1.074", "H 0.958 2.579 1.292", "H 3.087 1.683 1.965", "H 1.024 0.659 2.731", "H 3.275 1.642 -1.525", "H 3.076 -0.741 -1.847", "H 4.393 0.147 -0.026", "H -3.140 0.154 2.562", "H -0.211 0.017 -2.680", "H -2.806 -1.444 2.394", "H -1.793 -0.479 3.254", "H -1.382 1.834 -0.337", "H -0.725 3.232 -0.455", "H -2.495 -0.338 -1.173", "H -2.258 -0.802 -2.620", "H -0.200 1.388 -1.748", "H 1.223 -2.415 1.138"], "saddle 6": ["N -1.458 1.343 0.404", "Si -0.927 -0.263 -0.427", "O -0.668 -0.280 -2.063", "O -2.626 -0.577 -0.589", "N -0.597 -1.644 0.596", "Si 0.930 -2.475 0.518", "Si -1.888 -2.285 1.570", "F 1.806 2.179 -1.538", "N 1.633 0.774 2.221", "O -0.429 3.448 -1.215", "O 1.743 0.285 -3.299", "O 0.799 0.332 -0.117", "H -1.047 1.476 1.334", "H -2.475 1.409 0.509", "H 0.236 -0.151 -2.431", "H -2.830 -1.302 -1.195", "H 1.493 -2.430 -0.853", "H 0.691 -3.900 0.867", "H 1.953 -1.962 1.464", "H -1.267 -3.138 2.619", "H -2.634 -1.205 2.260", "H -2.851 -3.140 0.830", "H 1.573 1.765 2.469", "H 1.164 0.527 0.949", "H 1.106 0.248 2.924", "H 2.614 0.495 2.308", "H 0.451 3.015 -1.409", "H -0.882 3.501 -2.070", "H 2.464 -0.329 -3.096", "H 1.876 1.057 -2.680", "H 1.192 1.066 -0.690", "H -1.144 2.163 -0.170"], "intermediate 5": ["N -2.234 1.699 -0.379", "Si -0.307 1.049 -0.177", "O 1.350 0.672 0.198", "O -0.076 2.641 0.316", "N -0.258 0.738 -1.920", "Si 0.462 1.933 -2.944", "Si -0.943 -0.731 -2.526", "F 0.423 -2.020 1.984", "N 1.810 0.065 2.853", "O 2.026 -2.066 -0.098", "O -1.338 -3.672 2.992", "O -1.013 -0.178 0.699", "H -2.632 1.989 0.518", "H -2.300 2.505 -1.006", "H 1.632 -0.228 -0.070", "H 0.841 2.817 0.574", "H 1.801 2.342 -2.447", "H -0.366 3.168 -3.023", "H 0.609 1.390 -4.317", "H -0.849 -0.740 -4.007", "H -2.375 -0.866 -2.147", "H -0.244 -1.938 -2.011", "H 1.295 -0.847 2.739", "H 1.761 0.513 1.903", "H 1.352 0.655 3.554", "H 2.783 -0.097 3.128", "H 1.538 -2.436 -0.849", "H 1.415 -2.170 0.678", "H -2.202 -3.282 2.794", "H -0.680 -3.037 2.604", "H -0.431 -0.843 1.141", "H -2.851 0.975 -0.755"], "saddle 7": ["N 0.750 1.175 0.901", "Si -0.662 -0.119 0.408", "O 0.616 -0.892 -0.461", "O -1.807 1.062 0.900", "N -0.566 -1.008 1.954", "Si -1.526 -0.513 3.301", "Si 0.510 -2.359 2.026", "F -0.644 1.442 -1.415", "N 1.538 1.531 -2.832", "O 3.097 -0.173 -1.169", "O -2.510 0.907 -3.159", "O -1.797 -1.020 -0.531", "H 1.668 0.745 1.040", "H 0.847 1.877 0.163", "H 0.277 -1.530 -1.104", "H -1.916 1.728 0.206", "H -2.988 -0.564 3.035", "H -1.263 -1.428 4.444", "H -1.205 0.862 3.770", "H 1.944 -1.980 1.914", "H 0.348 -3.030 3.344", "H 0.235 -3.385 0.985", "H 1.386 1.157 -3.774", "H 1.883 2.493 -2.911", "H 2.243 0.944 -2.334", "H 0.625 1.510 -2.276", "H 3.548 -0.926 -1.579", "H 2.218 -0.524 -0.863", "H -2.845 0.028 -2.933", "H -1.808 1.084 -2.476", "H -2.707 -0.766 -0.333", "H 0.509 1.672 1.762"], "intermediate 6": ["N -1.233 -0.054 -1.582", "Si 0.327 -0.541 -0.350", "O 1.064 -1.001 -1.799", "O 0.320 0.996 0.167", "N -0.653 -1.727 0.508", "Si -0.262 -1.991 2.185", "Si -1.857 -2.752 -0.199", "F 1.747 -0.988 0.549", "N 1.943 1.643 2.032", "O 0.578 2.972 -1.564", "O 1.290 1.185 -3.609", "O -1.945 1.795 1.327", "H -1.534 -0.759 -2.261", "H -0.945 0.757 -2.136", "H 1.953 -1.362 -1.666", "H -1.101 1.487 0.888", "H 0.814 -2.991 2.407", "H -1.483 -2.517 2.854", "H 0.112 -0.727 2.861", "H -1.518 -3.055 -1.613", "H -3.216 -2.143 -0.191", "H -1.927 -4.027 0.556", "H 1.238 1.344 1.196", "H -2.288 1.006 1.772", "H 2.915 1.479 1.753", "H 1.746 1.081 2.865", "H 1.259 0.369 -3.067", "H 1.323 3.512 -1.261", "H 1.071 1.892 -2.959", "H 0.487 2.240 -0.880", "H 1.833 2.633 2.271", "H -2.058 0.244 -1.054"], "saddle 8": ["N -2.090 1.021 -1.694", "Si -0.514 0.153 -1.052", "O -0.181 -0.439 -2.558", "O 0.194 1.379 -0.356", "N -1.267 -1.004 -0.001", "Si -1.591 -0.495 1.631", "Si -1.666 -2.588 -0.601", "F 1.488 -1.039 -0.779", "N 2.059 1.204 1.493", "O -1.103 3.493 0.589", "O 3.475 0.562 -1.343", "O 2.242 -1.685 1.582", "H -2.738 0.382 -2.168", "H -1.868 1.765 -2.366", "H 0.646 -0.951 -2.524", "H 2.725 -0.060 -1.146", "H -2.451 -1.508 2.287", "H -2.299 0.812 1.638", "H -0.355 -0.339 2.438", "H -2.384 -3.332 0.461", "H -0.463 -3.364 -0.989", "H -2.545 -2.493 -1.796", "H 1.302 1.281 0.720", "H 1.894 -1.529 0.656", "H 1.767 1.708 2.335", "H 2.943 1.598 1.158", "H -1.765 3.122 1.190", "H -0.628 2.692 0.224", "H 1.499 -2.062 2.075", "H 4.090 0.048 -1.886", "H 2.200 0.199 1.717", "H -2.615 1.468 -0.935"]}, "run_times": ["search by a learned potential (OrbMol-v2) plus a model of solvation (32 atoms): 1,173 s on 32 vCPUs (AMD EPYC).", "convergence of saddles, with the descents to their ends, by B3LYP-D4 in C-PCM water, in PySCF, 14 runs (32 atoms): 540 to 9,596 s each on 16 vCPUs (AMD EPYC, Intel Xeon).", "relaxation of the lowest candidates by B3LYP-D4 in C-PCM water, in PySCF, 8 runs (32 atoms): 290 to 920 s each on 16 vCPUs (AMD EPYC, Intel Xeon).", "vibrations by B3LYP-D4 in C-PCM water, in PySCF, 16 runs (32 atoms): 776 to 1,591 s each on 32 vCPUs (AMD EPYC, Intel Xeon).", "def2-TZVPD single points in PySCF, in four functionals in SMD water, and in ωB97M-V also in C-PCM and a vacuum, 20 runs (32 atoms): 681 to 969 s each on 8 vCPUs (AMD EPYC, Intel Xeon).", "search by a learned potential (OrbMol-v2) plus a model of solvation, 3 runs (15 to 17 atoms): 243 to 397 s each on 16 vCPUs (AMD EPYC).", "relaxation of the lowest candidates by B3LYP-D4 in C-PCM water, in PySCF (17 atoms): 175 s on 8 vCPUs (AMD EPYC).", "vibrations by B3LYP-D4 in C-PCM water, in PySCF (17 atoms): 204 s on 16 vCPUs (AMD EPYC).", "relaxation of the lowest candidates by B3LYP-D4 in C-PCM water, in PySCF, 8 runs (2 to 15 atoms): 12 to 224 s each on 4 vCPUs (AMD EPYC, Intel Xeon).", "vibrations by B3LYP-D4 in C-PCM water, in PySCF, 4 runs (2 to 15 atoms): 7 to 250 s each on 4 vCPUs (AMD EPYC).", "search by a learned potential (OrbMol-v2) plus a model of solvation, 3 runs (2 to 10 atoms): 11 to 216 s each on 4 vCPUs (AMD EPYC).", "def2-TZVPD single points in PySCF, in four functionals in SMD water, and in ωB97M-V also in C-PCM and a vacuum, 5 runs (2 to 17 atoms): 11 to 252 s each on 4 vCPUs (AMD EPYC)."]}